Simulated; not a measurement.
{"formula": "KAgHfSeS2", "space_group": "P2_1/m", "property": "spin–orbit splittings at the band edges", "method": {"name": "r²SCAN with spin–orbit coupling", "program": "dft", "known_error": "In our tests on 11 semiconductors with no atom heavier than tellurium, r²SCAN's split-off energies were typically 5% under the measured ones (in Carrier and Wei, arXiv:cond-mat/0403409), while its gaps are usually too narrow, and its spin splittings have had only one test against measurement (Sakano et al., arXiv:1205.3005)."}, "notes": ["The bands, and so the gap, were made self-consistent with spin–orbit coupling, with no atom moved.", "The crystal has an inversion, which with time reversal keeps every level twofold, so no band's spins are split.", "Coordinates of k are in the reciprocal axes of the conventional cell.", "The remaining notes are on the crystal's structure and ground state.", "r²SCAN puts Cu's and Ag's filled d levels too high, so such a compound's gap is typically 0.6 to 1.1 eV too narrow, and can close."], "structure": {"cell": {"a": 8.288, "b": 3.843, "c": 9.591, "beta": 108.88}, "sites": [["K", "2e", 0.2283, 0.25, 0.256], ["Ag", "2e", 0.0708, 0.25, 0.6062], ["Hf", "2e", 0.6799, 0.25, 0.1536], ["Se", "2e", 0.7246, 0.25, 0.4388], ["S", "2e", 0.1254, 0.25, 0.8768], ["S", "2e", 0.5407, 0.25, 0.8685]], "relaxed_in": "r²SCAN", "starting_structure": "a calculated one from the Open Quantum Materials Database"}, "values": {"r²SCAN_gap_without_the_coupling_eV": 0.72, "r²SCAN_gap_with_the_coupling_eV": 0.71, "valence_top_at": "Γ", "conduction_bottom_at": "zone-boundary point k = (0, 0, 0.5)", "valence_spin_splitting_meV": 0, "valence_spin_splitting_coefficient_α_eV_Å": 0, "conduction_spin_splitting_meV": 0, "conduction_spin_splitting_coefficient_α_eV_Å": 0}, "ground_state": {"method": "r²SCAN", "program": "dft", "energy_above_hull_meV_per_atom": 9, "magnetic_order": "none"}, "notes_on_the_results": {"notes": ["Without the coupling, neither edge is a threefold level that lies clear of the other bands, so no split-off energy is given."]}, "run_times": {"this_property": ["r²SCAN+SOC single point with band energies (12 atoms, 60 k-points, with a search for the band edges over many further k-points): 12 s on 16 vCPUs (AMD EPYC)."]}}